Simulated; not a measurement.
{"formula": "Na2USnS4", "space_group": "P2/m", "property": "relaxed structure and formation energy", "method": {"name": "r²SCAN", "program": "dft", "known_error": "On compounds of Pa to Cm in our tests, with or without rVV10, it missed over 50 measured formation enthalpies by 0.07 to 0.08 eV per atom and 147 volumes by 2.2% on average. Its competing phases and elements may have used any of our builds. Put on one zero, their energies agreed within 0.13 meV per atom in nine of ten, but about one magnetic run in fifty ended in another state."}, "notes": ["A learned potential took the relaxation's first steps, and DFT finished it. No distortion of lower symmetry was looked for, except any that an order of spins or orbitals brings, so the crystal may be unstable against one.", "The values with spin–orbit coupling rest on a further run, with no atom moved and the spins started along c. All the others leave it out. With Pa to Cm we haven't tested the coupling's effect on the formation energy against measurement, and it can differ much between functionals and between programs.", "The hull is built from a list of measured and predicted phases of these elements, in the same method. Most of those were relaxed by a learned potential and then loosely by DFT, which in a few left the potential's cell as it was.", "In our tests the cohesive energies of Th to Cm missed by up to 1 eV per atom.", "A label such as Na1 counts that element's sites, in the structure's order.", "The formation energy is relative to bcc Na, α-U, grey Sn and orthorhombic S₈.", "Our list of phases has no other structure of this formula, so none was compared.", "A partly filled 5f shell has several states in r²SCAN, and a calculation can end in one that is up to 0.1 eV per atom above the lowest, with another gap and another ranking of the magnetic orders.", "The moments on uranium are the spins alone, without the orbital moment, which opposes the spin and is usually as large or larger. The real moments on uranium, and their order, may be quite different, or they may vanish.", "Uranium has no stable isotope, so this crystal is radioactive.", "Its gap is called direct or indirect in the zone of the magnetic cell, which is twice as large as the crystal's primitive cell and folds its bands. r²SCAN puts the filled 5f levels of uranium too high and the empty ones too low, so the real gap may be much wider than r²SCAN's.", "With spin–orbit coupling a gap in r²SCAN is usually too narrow, so it needn't be nearer the real one than the gap without.", "r²SCAN can choose the wrong magnetic order, or give one to a crystal that really has none."], "values": {"formation_energy_eV_per_atom": -1.371, "energy_above_hull_meV_per_atom": 40, "cohesive_energy_eV_per_atom": 4.21, "band_gap_eV": 0.7, "gap_is_direct": false, "least_direct_gap_eV": 0.89, "density_g_per_cm3": 4.62, "volume_Å3_per_atom": 23.84, "magnetic_order": "antiferromagnetic", "kind_of_order_is_decided_in_this_method": true, "net_moment_μB_per_formula_unit": 0.0, "formation_energy_with_spin_orbit_eV_per_atom": -1.368, "band_gap_with_spin_orbit_eV": 0.58, "dimensions_of_bonding": 3, "is_polar": false, "nearest_neighbours_Å": {"U–S": 2.67, "Sn–S": 2.87, "Na–S": 2.89}, "neighbours": {"Na1": "6 S (2 at 2.89 and 4 at 2.90 Å) [NaS₆ octahedron, angles 85 to 95°]", "Na2": "6 S (4 at 2.99 and 2 at 3.08 Å) [NaS₆ octahedron, angles 86 to 94°]", "U": "6 S (2 at 2.67 and 4 at 2.77 Å) [US₆ octahedron, angles 85 to 95°]", "Sn": "6 S (2 at 2.87 and 4 at 2.88 Å) [SnS₆ octahedron, angles 82 to 98°]", "S1": "2 U at 2.77 Å, 1 Sn at 2.87 Å and 3 Na (1 at 2.89 and 2 at 2.99 Å)", "S2": "1 U at 2.67 Å, 2 Sn at 2.88 Å and 3 Na (2 at 2.90 and 1 at 3.08 Å)"}, "lowest_mixture_of_other_formulas": [{"formula": "Na2US3", "space_group": "C2/m", "share_of_atoms": 0.75, "formation_energy_eV_per_atom": -1.719, "structure_is_from": "the Materials Project"}, {"formula": "SnS", "space_group": "Pnma", "share_of_atoms": 0.25, "formation_energy_eV_per_atom": -0.488, "structure_is_from": "the Materials Project"}], "energy_above_that_mixture_meV_per_atom": 40}, "structure": {"cell": {"a": 6.906, "b": 4.081, "c": 7.178, "beta": 109.49}, "sites": [["Na", "1a", 0, 0, 0], ["Na", "1f", 0, 0.5, 0.5], ["U", "1e", 0.5, 0.5, 0], ["Sn", "1g", 0.5, 0, 0.5], ["S", "2m", 0.271, 0, 0.7679], ["S", "2n", 0.2708, 0.5, 0.2343]], "relaxed_in": "r²SCAN", "before_relaxation": {"source": "a calculated one from the Alexandria database", "space_group": "P2/m", "cell": {"a": 6.964, "b": 4.051, "c": 7.215, "beta": 109.27}, "sites": [["Na", "1a", 0, 0, 0], ["Na", "1f", 0, 0.5, 0.5], ["U", "1e", 0.5, 0.5, 0], ["Sn", "1g", 0.5, 0, 0.5], ["S", "2m", 0.2743, 0, 0.7707], ["S", "2n", 0.2722, 0.5, 0.2335]]}}, "notes_on_the_results": {"notes": ["Through its 6 S, Na1 shares edges with 6 Na, 4 U and 2 Sn, and corners with 6 Sn. Through its 6 S, Na2 shares edges with 6 Na, 2 U and 4 Sn, and corners with 6 U. Through its 6 S, U shares edges with 6 Na, 2 U and 4 Sn, and corners with 6 Na. Through its 6 S, Sn shares edges with 6 Na, 4 U and 2 Sn, and corners with 6 Na."]}, "run_times": {"relaxation_and_ground_state": ["The learned potential PET-OMat, first guess at the structure, which DFT may not use (8 atoms): 8 s on 4 vCPUs (Intel Xeon).", "r²SCAN single point, 5 runs (8 atoms): from 13 s (96 k-points, light settings) to 30 s (112 k-points, spin-polarised, light settings) on 4 vCPUs (Intel Xeon), summing to 2.0 min.", "r²SCAN single point, 12 runs (spin-polarised): from 10 s (16 atoms, 56 k-points, light settings) to 30 s (32 atoms, 28 k-points, light settings) on 16 vCPUs (Intel Xeon), summing to 3.4 min.", "r²SCAN relaxation (8 atoms, 224 k-points, spin-polarised, 6 steps): 2.4 min on 16 vCPUs (Intel Xeon).", "r²SCAN single point with band energies, 3 runs (16 atoms, spin-polarised): from 16 s (36 k-points, bands at 12 k-points) to 56 s (120 k-points, bands at 35 k-points) on 16 vCPUs (Intel Xeon), summing to 2.0 min.", "r²SCAN+SOC single point with band energies, 2 runs (16 atoms, 36 k-points): 37 s (bands at 12 k-points) and 51 s (with a search for the band edges over many further k-points) on 16 vCPUs (Intel Xeon).", "Together these used 2.6 vCPU-hours."]}}